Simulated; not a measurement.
{"formula": "TlAgCeF6", "space_group": "P-31c", "property": "electric field gradients and quadrupole couplings", "method": {"name": "r²SCAN", "program": "dft", "known_error": "In our tests on 74 crystals, 83 quadrupole couplings of various elements lay typically 10% from the measured ones, and within 25% four times in five, though small ones can be far off."}, "notes": ["The gradients are for atoms at rest. Vzz is the tensor's principal value of largest size.", "Spin–orbit coupling is left out, which can move the gradients at and beside Tl and Ce. In our tests it moved some heavy elements' by next to nothing, and Bi's in Bi₂Se₃ by over half.", "We haven't compared a gradient at Tl with measurement, so the known error doesn't cover it.", "The remaining notes are on the crystal's structure and ground state.", "r²SCAN puts Cu's and Ag's filled d levels too high, so such a compound's gap is typically 1 to 2 eV too narrow, and can close.", "With spin–orbit coupling a gap in r²SCAN is usually too narrow, so it needn't be nearer the real one than the gap without."], "values": {"sites": {"Tl": {"Vzz_1e21_V_per_m2": 0.75, "asymmetry": 0.0}, "Ag": {"Vzz_1e21_V_per_m2": 2.97, "asymmetry": 0.0, "Vzz_axis": "along c"}, "Ce": {"Vzz_1e21_V_per_m2": 8.06, "asymmetry": 0.0}, "F": {"Vzz_1e21_V_per_m2": -2.74, "asymmetry": 0.26}}}, "structure": {"cell": {"a": 6.24, "c": 11.058}, "sites": [["Tl", "2b", 0, 0, 0], ["Ag", "2c", "1/3", "2/3", 0.25], ["Ce", "2d", "2/3", "1/3", 0.25], ["F", "12i", 0.0342, 0.3822, 0.6428]], "relaxed_in": "r²SCAN", "starting_structure": "a calculated one from the Alexandria database"}, "ground_state": {"method": "r²SCAN", "program": "dft", "energy_above_hull_meV_per_atom": 91, "magnetic_order": "none"}, "notes_on_the_results": {"notes": ["By Löwdin's projections, Ag's d orbitals hold 9.95 electrons, and dxy + dx²−y² − (dxz + dyz)/2 − dz² is 0.00, with z along the axis of Vzz. These counts move charge from anions to cations, so they compare only between sites with like neighbours, and to about 0.03 electron. A positive imbalance makes Vzz more positive, but uneven p orbitals, which aren't counted, often outweigh it."]}, "run_times": {"this_property": ["r²SCAN single point with electric field gradients (18 atoms, 144 k-points): 92 s on 4 vCPUs (Intel Xeon).", "r²SCAN single point (18 atoms, 144 k-points): 99 s on 4 vCPUs (Intel Xeon).", "Together these used 13 vCPU-minutes."]}}